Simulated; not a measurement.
{"formula": "AcBi3S6", "space_group": "P2_1/m", "property": "point defect", "of": {"defect": "Ac on Bi's site", "site": ["Bi", "2e", 0.814, 0.25, 0.5206]}, "method": {"name": "r²SCAN+rVV10 supercell at one k-point, searched from several starting structures in PBEsol, corrected for its size, and set against HSE06's band edges", "program": "VASP 6.6.1, with our DFT code for the band edges and the permittivity, and pydefect 0.10.1 for the correction", "known_error": "This sort of defect wasn't checked systematically, but donors' levels deeper than 0.1 eV were 0.4 eV from measured ones on average, and anion vacancies' 0.6 eV; formation energies were 0.5 eV off for Schottky and Frenkel pairs, nearly all in halides, and a like calculation of neutral oxygen vacancies was 0.8 eV off."}, "notes": ["Charges from +2 to −2 were calculated, in a supercell of 60 atoms whose images lie 11.6 Å apart. There, at one mean-value k-point, away from Γ, VASP relaxed 18 defect structures with PBEsol, and then, with r²SCAN+rVV10, the best at each charge that the defect held. A relaxation stops, often at its first step in the second functional, once it is predicted to gain under 4 meV more in the first or 8 meV in the second, and that gain is counted. One that runs out of steps may have up to 50 meV left. The size correction (after Kumagai and Oba) uses a static permittivity of 22 to 51 by axis. Of three sites it is on the one that is lowest at a charge of 0, by 0.26 and 0.43 eV in PBEsol. Its other charges were started only there, and on another site its levels may differ.", "The remaining notes are on the crystal's structure and ground state.", "Without spin–orbit coupling, the gap in r²SCAN+rVV10 of a compound of Pb, Bi or Po can be far wider than the real one, as it is in PbTe and Bi₂Te₃.", "With spin–orbit coupling a gap in r²SCAN+rVV10 is usually too narrow, so it needn't be nearer the real one than the gap without."], "caution": "Some of these results are doubtful; see the notes after them.", "values": {"host_band_gap_eV": 2.04, "stable_charges": [2, 0], "further_charges_may_be_stable": true, "transition_levels": [{"charges": "+2/0", "above_valence_band_eV": 0.03, "below_conduction_band_eV": 2.01}], "formation_energy_with_fermi_level_at_valence_band_top_eV": {"+2": -0.12, "0": -0.07}, "formation_energy_with_fermi_level_in_mid_gap_eV": -0.07, "growth_for_these_energies": {"favours_the_defect": "most", "chemical_potentials_from_elements_at_0_K_eV": {"Ac": -5.74, "Bi": -0.5}, "in_equilibrium_with": ["solid Ac₂S₃ (structure by analogy)"]}, "opposite_growth": {"chemical_potentials_from_elements_at_0_K_eV": {"Ac": -5.32, "Bi": 0.0}, "in_equilibrium_with": ["solid Bi₂S₃ from the Materials Project"], "adds_to_formation_energy_eV": 0.09}}, "structure": {"cell": {"a": 11.604, "b": 4.088, "c": 11.766, "beta": 107.63}, "sites": [["Bi", "2e", 0.0551, 0.25, 0.1645], ["Bi", "2e", 0.3445, 0.25, 0.9042], ["Bi", "2e", 0.814, 0.25, 0.5206], ["Ac", "2e", 0.4545, 0.25, 0.3059], ["S", "2e", 0.0256, 0.25, 0.3835], ["S", "2e", 0.0996, 0.25, 0.9259], ["S", "2e", 0.3816, 0.25, 0.5353], ["S", "2e", 0.5745, 0.25, 0.8969], ["S", "2e", 0.6994, 0.25, 0.2486], ["S", "2e", 0.7572, 0.25, 0.7247]], "relaxed_in": "r²SCAN+rVV10", "starting_structure": "a calculated one from the Open Quantum Materials Database"}, "ground_state": {"method": "r²SCAN+rVV10", "program": "our DFT code", "energy_above_hull_meV_per_atom": 0, "magnetic_order": "none"}, "notes_on_the_results": {"notes": ["Aligned by the mean electrostatic potential, HSE06's valence-band top lies 0.29 eV below r²SCAN+rVV10's, and its conduction-band bottom 0.11 eV above r²SCAN+rVV10's, whose gap is 1.64 eV with the supercell's settings. These values leave out spin–orbit coupling, which narrows the ground state's gap by 0.62 eV. Unless it is said below, a deep level stays put while those edges move, so its depth changes by that edge's shift.", "The level (+2/0) takes more than one electron at once, and there the charge +1 lies at most 0.03 eV higher (which is what a free hole adds to the charge of 0), so the size of any negative U isn't known.", "At a charge of 0, it has 7 S at 2.97 to 3.10 Å, where Bi had 6 S at 2.68 to 3.07 Å, and lies 0.3 Å off the site. At a charge of +2, it has 7 S at 2.90 to 3.13 Å, where Bi had 6 S at 2.68 to 3.07 Å, and lies 0.7 Å off the site, and 2 S atoms have moved 0.7 to 0.8 Å off their sites, and two S have formed a bond of 2.11 Å.", "That near the valence-band top, and at so high a charge, (+2/0) may not lie in the gap at all, given the error of the correction for the cell's size.", "With the Fermi level less than 0.06 eV above the valence-band top its energy is below zero, so it would form until it had pushed the Fermi level back. When neutral it costs about nothing, so it mixes freely with the host.", "The level (+2/0) lies inside r²SCAN's own valence band, and would leave the gap if it moved with that edge to HSE06's. An electron that might trap itself beside it wasn't sought. This Ac has no valence electron left to give once the defect's charge is 0, so at +2 the further holes are on the host's atoms. Only the nearest neighbours are listed, so longer bonds may be left out."]}, "run_times": {"this_property": ["Our DFT code, r²SCAN single point, 2 runs (20 atoms): 63 s (18 k-points) and 72 s (84 k-points) on 4 vCPUs (Intel Xeon).", "Our DFT code, r²SCAN single point with band energies, 3 runs (20 atoms, 18 k-points): from 47 s (bands at 35 k-points) to 75 s (bands at 67 k-points) on 4 vCPUs (Intel Xeon), summing to 3.2 min.", "Our DFT code, r²SCAN single point with band energies (20 atoms, 48 k-points, bands at 4 k-points): 26 s on 16 vCPUs (Intel Xeon).", "Our DFT code, HSE06 single point with band energies (20 atoms, 15 k-points, bands at 3 k-points): 1.9 min on 32 vCPUs (Intel Xeon).", "Our DFT code, r²SCAN DFPT Γ-point phonons, permittivity and Born charges with their ground state (20 atoms, 36 k-points, 144-point k-mesh for the field's response in a reduced basis): 36 min on 16 vCPUs (Intel Xeon).", "Our DFT code, r²SCAN DFPT permittivity and Born charges with their ground state (20 atoms, 120 k-points, 384-point k-mesh for the field's response in a reduced basis): 20 min on 16 vCPUs (Intel Xeon).", "pydefect, finite-size charge corrections, 19 runs: 2 to 4 s each on 4 vCPUs (AMD EPYC), summing to 50 s.", "Its runs, timed or not, include those on the perfect crystal, and any on an element, but not those behind its hull of competing phases."]}}